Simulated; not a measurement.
{"formula": "RuAl2", "space_group": "I4/mmm", "property": "lattice thermal conductivity", "of": {"temperature_K": 300}, "method": {"name": "the phonons' Boltzmann equation with three-phonon, four-phonon and isotope scattering but none by electrons, and wave-like tunnelling between branches, on forces from r²SCAN", "program": "The DFT code, phono3py 4.13 and FourPhonon 1.3, with our own scripts for the force constants", "known_error": "In our test of r²SCAN near 300 K on 44 crystals that are bonded in three dimensions, it lay typically 13% above single crystals' measured values and 50% above polycrystals', and one in ten was off by a factor of 2. None of those was a metal or a magnet, or held hydrogen."}, "notes": ["The conductivity is a mean over directions, for the perfect lattice as it is at 0 K, whether or not that survives to this temperature.", "The force constants were fitted to the forces in 88 randomly displaced supercells, without the long-range forces of Born charges, which need a gap.", "In r²SCAN the crystal has no gap, or one of under 0.1 eV. Heat that electrons carry, which is most of a good metal's, is left out, and so is their scattering of phonons. In our test, InAs, InSb and black phosphorus, whose calculated gaps are under 0.1 eV, came within 13% of their measured conductivities. Cu, TiC and θ-TaN came within 15% of the lattice's part in published calculations that have that scattering, but W was 4 times as high. Al was about 2 to 3.5 times as high as published even without it. TiN, HfN, TaC and NbC, which were checked for their high values, were 4 to 9 times as high as published lattice parts.", "The strongest bonds set the cubic forces' share, which says little of a loosely held atom.", "The carriers' medians are weighted by the heat that each mode carries, and that of the free path needn't be the product of the other two. These medians follow whichever modes still carry the heat, so more scattering can raise them.", "Branches are counted from the lowest at each wavevector.", "The phonons' mesh has 6,174 wavevectors, and a listed mode's share of the heat is that of all its equivalent wavevectors together. The modes nearest Γ also stand for the longer waves that the mesh misses, so their shares, and those of the lowest frequencies, depend on the mesh.", "The grains' walls are taken to scatter every phonon. The values by axis within one grain have the bulk crystal's tunnelling.", "The heat capacity and the diffusivity too are the vibrations' alone.", "The supercells' electrons are smeared by 0.2 eV, which weakens any anomaly that comes from the Fermi surface.", "Wavevectors q are in the reciprocal axes of the conventional cell.", "The remaining notes are on the crystal's structure and ground state.", "A real form can lie above another if it is made at high pressure or temperature. DFT can also misrank two forms, as r²SCAN puts rutile above anatase, and hcp Co above bcc."], "caution": "The crystal's structure or ground state is in some doubt; see the notes after the results.", "structure": {"cell": {"a": 3.122, "c": 8.445}, "sites": [["Ru", "2a", 0, 0, 0], ["Al", "4e", 0, 0, 0.3409]], "relaxed_in": "r²SCAN", "starting_structure": "a calculated one from the Materials Project"}, "values": {"conductivity_W_per_m_K": 23, "conductivity_by_axis_W_per_m_K": {"a": 23, "b": 23, "c": 23}, "isotopically_pure_conductivity_W_per_m_K": 24, "conductivity_in_100_nm_grains_W_per_m_K": 16, "conductivity_by_axis_within_one_100_nm_grain_W_per_m_K": {"a": 15, "b": 15, "c": 16}, "frequency_below_which_heat_is_carried_in_100_nm_grains_cm-1": {"50%": 160, "90%": 318}, "percent_of_heat_by_the_lowest_three_branches_in_100_nm_grains": 72, "lattice_thermal_diffusivity_mm2_per_s": 8.9, "isochoric_heat_capacity_MJ_per_m3_K": 2.59, "heat_carriers": {"median_free_path_nm": 28, "median_speed_km_per_s": 3.6, "median_lifetime_ps": 7.5, "percent_of_heat_capacity_that_carries_half_the_heat": 3.9}, "frequency_below_which_heat_is_carried_cm-1": {"50%": 132, "90%": 295}, "percent_of_heat_by_frequency_cm-1": {"0 to 50": 16, "50 to 100": 20, "100 to 150": 23, "150 to 200": 16, "200 to 250": 9, "250 to 300": 7, "300 to 350": 5, "over 350": 4}, "percent_of_heat_by_branch": {"1": 27, "2": 25, "3": 28, "4": 5, "5": 4, "6": 5, "7 to 9": 7}, "modes_that_carry_the_most_heat": [{"branch": 3, "at": "q = (1/21, 0, 0)", "equivalent_wavevectors": 4, "frequency_cm-1": 36, "speed_km_per_s": 7.1, "lifetime_ps": 160, "percent_of_heat": 4.0}, {"branch": 3, "at": "q = (0, 0, 1/7)", "equivalent_wavevectors": 2, "frequency_cm-1": 38, "speed_km_per_s": 6.5, "lifetime_ps": 190, "percent_of_heat": 2.2}, {"branch": 1, "at": "q = (1/21, 0, 1/7)", "equivalent_wavevectors": 8, "frequency_cm-1": 29, "speed_km_per_s": 3.8, "lifetime_ps": 150, "percent_of_heat": 1.9}, {"branch": 3, "at": "q = (1/21, 0, 1/7)", "equivalent_wavevectors": 8, "frequency_cm-1": 59, "speed_km_per_s": 7.5, "lifetime_ps": 29, "percent_of_heat": 1.5}, {"branch": 2, "at": "q = (1/21, 0, 0)", "equivalent_wavevectors": 4, "frequency_cm-1": 27, "speed_km_per_s": 5.3, "lifetime_ps": 90, "percent_of_heat": 1.3}, {"branch": 1, "at": "q = (1/21, 0, 0)", "equivalent_wavevectors": 4, "frequency_cm-1": 24, "speed_km_per_s": 4.8, "lifetime_ps": 88, "percent_of_heat": 1.0}, {"branch": 3, "at": "q = (1/21, 1/21, 0)", "equivalent_wavevectors": 4, "frequency_cm-1": 54, "speed_km_per_s": 7.4, "lifetime_ps": 40, "percent_of_heat": 1.0}, {"branch": 2, "at": "q = (1/21, 0, 1/7)", "equivalent_wavevectors": 8, "frequency_cm-1": 39, "speed_km_per_s": 5.0, "lifetime_ps": 38, "percent_of_heat": 0.9}], "heat_capacity_weighted_anharmonic_linewidth_percent_of_frequency": 0.66, "cubic_forces_at_classical_thermal_displacements_percent_of_harmonic": 11, "four_phonon_percent_of_heat_carrying_phonons_scattering": 4, "tunnelling_percent_of_conductivity": 0}, "measured": ["Measured on Al2Ru (Fddd): thermal conductivity 13 W/(m K) (polycrystal, 89% dense, 295 K, total conductivity of a poor electrical conductor)."], "ground_state": {"method": "r²SCAN", "program": "dft", "energy_above_hull_meV_per_atom": 20, "magnetic_order": "none"}, "notes_on_the_results": {"notes": ["The conductivity would be 5% higher without four-phonon scattering, and unchanged in the relaxation-time approximation.", "Our own correction for the longest sound waves, which phono3py's mesh samples poorly, gives 7% of the conductivity.", "By the fitted force constants, the lowest optical mode at Γ is 257 cm⁻¹, moving the atoms mostly along c, with 65% of its kinetic energy on Al and 35% on Ru; and the lowest mode of the waves that double the cell, at q = (1/2, 0, 1/2), is 142 cm⁻¹, moving the atoms mostly along c, with 83% of its kinetic energy on Ru and 17% on Al.", "A separate calculation of its harmonic spectrum, by frozen waves, found no imaginary mode at its own wavevectors.", "The remaining notes are on the crystal's structure and ground state.", "The crystal lies 20 meV per atom above another structure of this formula, one from the Materials Project in space group Fddd.", "The ground state's bands, in r²SCAN, touch or overlap only slightly, and that functional can close a real gap."]}, "run_times": {"this_property": ["Drawing of randomly displaced supercells: 1 s on 4 vCPUs (AMD EPYC).", "r²SCAN single point, 92 runs: from 4 s (18 atoms, 72 k-points) to 24 s (30 atoms, 120 k-points) on 16 vCPUs (AMD EPYC), summing to 15 min.", "phono3py and FourPhonon, phonon Boltzmann transport with three-phonon scattering and randomly sampled four-phonon processes, after a fit of force constants to given forces (3 atoms, 6,174 three-phonon q-points): 5.4 min on 16 vCPUs (Intel Xeon).", "Together these used 5.4 vCPU-hours."]}}